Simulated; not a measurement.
{"material": "Au(111) on NbSi₂(11−21) (C40 structure)", "family": "metal films on silicides and a germanide", "design": {"metal": "Au(111)", "substrate": "NbSi2(11-21)"}, "interface": "Au(111) on NbSi₂(11−21) (C40 structure)", "metal_structure": "fcc", "model": "A clean film on a clean face, at 0 K. It is strained to a common cell with at least six of its atoms to a layer, and never to a smaller one or a multiple of that, even where the two lattices match, so it usually meets the face at many different sites. The work of adhesion is the work to part them, or twice the metal's surface energy if that is less. The contact angle follows from it by the Young–Dupré equation.", "method": "r²SCAN+rVV10 with PAW at 450 eV, in the DFT code. The learned potential PET-MAD searched for the face's reconstruction and the film's placing, and DFT relaxed the lowest that it found, with the ceramic's lower half held and the film's outer layers rigid. There is no dipole correction. Each material's crystal and surface energy, and an insulator's band edges, were calculated once beforehand, and aren't among this design's timed runs.", "check_against_measurements": {"summary": "No measurement of wetting was found for these crystals, so the values are unchecked. On insulating oxides and halides, the same method's changes were 0.73 J/m² off, against 0.84 for predicting none.", "properties": {}}, "warnings": ["To fit the cell, the film is strained by over 7% in one direction, far more than a thick film would hold. The work to part is that strained film's, while the metal's surface energy, which sets the contact angle and caps the work of adhesion, is the unstrained one."], "work_of_adhesion_J_per_m2": 2.45, "work_to_part_J_per_m2": 2.55, "work_to_part_before_sides_relax_J_per_m2": 2.72, "work_to_part_by_PET_MAD_J_per_m2": 2.06, "given_back_as_sides_relax_J_per_m2": {"film": 0.1, "ceramic": 0.07}, "contact_angle_degrees": 0, "metal_surface_energy_J_per_m2": 1.22, "ceramic_surface_energy_mean_of_both_faces_J_per_m2": 2.28, "first_layer_above_highest_ceramic_atom_angstrom": 2.11, "first_layer_to_nearest_ceramic_atom": {"Au–Si": {"least_angstrom": 2.41, "mean_angstrom": 2.74, "film_atoms": 16, "film_atoms_near_the_least": 11, "near_means_within_angstrom": 0.35}, "Au–Nb": {"least_angstrom": 2.77, "mean_angstrom": 3.05, "film_atoms": 16, "film_atoms_near_the_least": 11, "near_means_within_angstrom": 0.35}}, "in_the_top_angstrom_of_a_cell_of_the_bare_face": "6 Si and 3 Nb", "area_angstrom2": 116.0, "film_principal_strains": [0.092, -0.088], "angle_as_laid_between_film_shortest_in_plane_bond_and_face_shortest_repeat_degrees": 9.0, "k_mesh": [3, 2, 1], "crystals": ["NbSi₂ is indexed in P6222, with a = 4.783 Å, c = 6.579 Å, as DFT relaxed it. It started from the Crystallography Open Database's entry 1532204, which PET-MAD relaxed first."], "structure_relaxed_by_PET_MAD": {"cell_angstrom": [[8.134, 0.0, 0.0], [-0.305, 14.26, 0.0], [0.0, 0.0, 27.784]], "elements": ["Si", "Si", "Nb", "Nb", "Si", "Si", "Si", "Si", "Si", "Si", "Nb", "Nb", "Si", "Si", "Nb", "Nb", "Si", "Si", "Si", "Si", "Nb", "Nb", "Si", "Si", "Si", "Si", "Si", "Si", "Nb", "Nb", "Si", "Si", "Nb", "Nb", "Si", "Si", "Si", "Si", "Nb", "Nb", "Si", "Si", "Si", "Si", "Si", "Si", "Nb", "Nb", "Si", "Si", "Nb", "Nb", "Si", "Si", "Si", "Si", "Nb", "Nb", "Si", "Si", "Nb", "Nb", "Si", "Si", "Si", "Si", "Si", "Si", "Nb", "Nb", "Si", "Si", "Au", "Au", "Au", "Au", "Au", "Au", "Au", "Au", "Au", "Au", "Au", "Au", "Au", "Au", "Au", "Au", "Au", "Au", "Au", "Au", "Au", "Au", "Au", "Au", "Au", "Au", "Au", "Au", "Au", "Au", "Au", "Au", "Au", "Au", "Au", "Au", "Au", "Au", "Au", "Au", "Au", "Au", "Au", "Au", "Au", "Au", "Au", "Au", "Au", "Au", "Au", "Au", "Au", "Au", "Au", "Au", "Au", "Au", "Au", "Au", "Au", "Au", "Au", "Au"], "positions_angstrom": [[1.046, 4.636, 5.5], [4.961, 11.766, 5.5], [7.816, 7.033, 5.618], [3.596, 14.163, 5.618], [2.636, 2.264, 5.646], [6.551, 9.394, 5.646], [4.183, 4.312, 5.845], [-0.036, 11.442, 5.845], [5.725, 1.698, 5.892], [1.506, 8.829, 5.892], [2.772, 6.521, 5.936], [6.687, 13.651, 5.936], [6.77, 4.823, 6.196], [2.55, 11.953, 6.196], [0.046, 2.428, 6.349], [3.961, 9.558, 6.349], [1.386, 0.116, 6.238], [5.301, 7.246, 6.238], [3.864, 1.526, 7.702], [7.779, 8.656, 7.702], [2.472, 3.879, 7.78], [6.386, 11.01, 7.78], [1.094, 6.215, 7.817], [5.008, 13.345, 7.817], [7.091, 0.904, 8.132], [2.872, 8.034, 8.132], [4.212, 5.809, 8.062], [-0.007, 12.939, 8.062], [5.675, 3.388, 8.029], [1.456, 10.518, 8.029], [1.406, 1.596, 8.445], [5.321, 8.727, 8.445], [6.728, 6.388, 8.499], [2.508, 13.518, 8.499], [-0.0, 4.05, 8.552], [3.915, 11.18, 8.552], [2.456, 5.491, 9.967], [6.375, 12.633, 9.955], [5.288, 0.736, 10.019], [1.075, 7.862, 10.011], [3.95, 3.091, 10.062], [7.878, 10.205, 10.051], [5.687, 4.904, 10.35], [1.47, 12.026, 10.346], [7.018, 2.669, 10.38], [2.802, 9.791, 10.368], [0.31, 0.216, 10.435], [4.222, 7.332, 10.434], [0.006, 5.585, 10.688], [3.904, 12.706, 10.684], [1.403, 3.232, 10.758], [5.322, 10.362, 10.718], [2.802, 0.901, 10.792], [6.72, 8.002, 10.772], [5.272, 2.39, 12.223], [1.112, 9.503, 12.21], [3.926, 4.71, 12.254], [7.823, 11.815, 12.188], [2.54, 7.074, 12.414], [6.407, 14.189, 12.333], [7.055, 4.229, 12.586], [2.866, 11.356, 12.652], [0.205, 1.875, 12.668], [4.123, 9.023, 12.579], [5.707, 6.526, 12.612], [1.473, 13.618, 12.569], [2.863, 2.391, 12.83], [6.739, 9.485, 12.735], [4.217, 0.108, 12.922], [0.024, 7.258, 12.91], [1.423, 4.932, 12.88], [5.337, 12.061, 12.803], [2.68, 3.774, 14.929], [7.604, 2.549, 14.97], [4.505, 1.659, 15.278], [3.616, 6.406, 14.785], [0.271, 5.228, 15.067], [5.497, 4.337, 14.972], [1.338, 7.845, 15.278], [6.361, 7.126, 15.096], [2.11, 10.512, 15.201], [7.449, 9.796, 15.021], [4.392, 9.067, 14.992], [3.174, 13.118, 15.274], [0.318, 12.565, 14.869], [5.417, 11.614, 15.178], [1.43, 15.223, 14.557], [6.288, 14.235, 14.917], [4.113, 3.338, 17.519], [1.178, 2.535, 17.312], [6.255, 1.577, 17.514], [5.071, 5.994, 17.457], [2.107, 5.201, 17.41], [7.144, 4.194, 17.461], [3.097, 7.851, 17.482], [-0.092, 6.832, 17.544], [4.002, 10.529, 17.51], [0.886, 9.512, 17.567], [6.038, 8.714, 17.485], [4.985, 13.203, 17.564], [1.817, 12.206, 17.573], [7.064, 11.42, 17.469], [2.79, 14.886, 17.534], [-0.098, 14.131, 17.289], [5.805, 3.147, 19.916], [2.773, 2.256, 19.916], [-0.258, 1.364, 19.916], [6.764, 5.821, 19.916], [3.733, 4.93, 19.916], [0.702, 4.038, 19.916], [4.693, 7.603, 19.916], [1.661, 6.712, 19.916], [5.652, 10.277, 19.916], [2.621, 9.386, 19.916], [-0.41, 8.495, 19.916], [6.612, 12.951, 19.916], [3.581, 12.06, 19.916], [0.549, 11.168, 19.916], [4.54, 14.734, 19.916], [1.509, 13.842, 19.916], [2.403, 3.741, 22.284], [7.506, 2.85, 22.284], [4.474, 1.959, 22.284], [3.362, 6.415, 22.284], [0.331, 5.524, 22.284], [5.434, 4.632, 22.284], [1.291, 8.198, 22.284], [6.394, 7.306, 22.284], [2.25, 10.871, 22.284], [7.353, 9.98, 22.284], [4.322, 9.089, 22.284], [3.21, 13.545, 22.284], [0.179, 12.654, 22.284], [5.282, 11.763, 22.284], [1.138, 15.328, 22.284], [6.241, 14.436, 22.284]]}, "structure_relaxed_by_DFT": {"cell_angstrom": [[8.134, 0.0, 0.0], [-0.305, 14.26, 0.0], [0.0, 0.0, 27.784]], "elements": ["Si", "Si", "Nb", "Nb", "Si", "Si", "Si", "Si", "Si", "Si", "Nb", "Nb", "Si", "Si", "Nb", "Nb", "Si", "Si", "Si", "Si", "Nb", "Nb", "Si", "Si", "Si", "Si", "Si", "Si", "Nb", "Nb", "Si", "Si", "Nb", "Nb", "Si", "Si", "Si", "Si", "Nb", "Nb", "Si", "Si", "Si", "Si", "Si", "Si", "Nb", "Nb", "Si", "Si", "Nb", "Nb", "Si", "Si", "Si", "Si", "Nb", "Nb", "Si", "Si", "Nb", "Nb", "Si", "Si", "Si", "Si", "Si", "Si", "Nb", "Nb", "Si", "Si", "Au", "Au", "Au", "Au", "Au", "Au", "Au", "Au", "Au", "Au", "Au", "Au", "Au", "Au", "Au", "Au", "Au", "Au", "Au", "Au", "Au", "Au", "Au", "Au", "Au", "Au", "Au", "Au", "Au", "Au", "Au", "Au", "Au", "Au", "Au", "Au", "Au", "Au", "Au", "Au", "Au", "Au", "Au", "Au", "Au", "Au", "Au", "Au", "Au", "Au", "Au", "Au", "Au", "Au", "Au", "Au", "Au", "Au", "Au", "Au", "Au", "Au", "Au", "Au"], "positions_angstrom": [[1.046, 4.636, 5.5], [4.961, 11.766, 5.5], [7.816, 7.033, 5.618], [3.596, 14.163, 5.618], [2.636, 2.264, 5.646], [6.551, 9.394, 5.646], [4.183, 4.312, 5.845], [-0.036, 11.442, 5.845], [5.725, 1.698, 5.892], [1.506, 8.829, 5.892], [2.772, 6.521, 5.936], [6.687, 13.651, 5.936], [6.77, 4.823, 6.196], [2.55, 11.953, 6.196], [0.046, 2.428, 6.349], [3.961, 9.558, 6.349], [1.386, 0.116, 6.238], [5.301, 7.246, 6.238], [3.864, 1.526, 7.702], [7.779, 8.656, 7.702], [2.472, 3.879, 7.78], [6.386, 11.01, 7.78], [1.094, 6.215, 7.817], [5.008, 13.345, 7.817], [7.091, 0.904, 8.132], [2.872, 8.034, 8.132], [4.212, 5.809, 8.062], [-0.007, 12.939, 8.062], [5.675, 3.388, 8.029], [1.456, 10.518, 8.029], [1.406, 1.596, 8.445], [5.321, 8.727, 8.445], [6.728, 6.388, 8.499], [2.508, 13.518, 8.499], [0.0, 4.05, 8.552], [3.915, 11.18, 8.552], [2.456, 5.493, 9.963], [6.375, 12.628, 9.946], [5.295, 0.733, 10.011], [1.079, 7.863, 9.992], [3.93, 3.1, 10.041], [7.861, 10.218, 10.028], [5.693, 4.89, 10.354], [1.484, 12.015, 10.357], [7.018, 2.663, 10.398], [2.804, 9.781, 10.392], [0.304, 0.207, 10.468], [4.215, 7.335, 10.464], [0.009, 5.593, 10.673], [3.909, 12.72, 10.666], [1.405, 3.238, 10.781], [5.33, 10.359, 10.728], [2.803, 0.894, 10.791], [6.726, 8.006, 10.75], [5.25, 2.393, 12.204], [1.093, 9.506, 12.208], [3.904, 4.701, 12.198], [7.808, 11.827, 12.131], [2.512, 7.065, 12.41], [6.4, 14.208, 12.351], [7.05, 4.265, 12.608], [2.875, 11.382, 12.659], [0.212, 1.899, 12.68], [4.132, 9.019, 12.595], [5.674, 6.551, 12.599], [1.45, 13.639, 12.614], [2.866, 2.366, 12.852], [6.786, 9.491, 12.75], [4.233, 0.078, 12.917], [0.022, 7.233, 12.893], [1.425, 4.913, 12.894], [5.349, 12.058, 12.767], [2.627, 3.749, 14.956], [7.543, 2.543, 14.982], [4.457, 1.647, 15.282], [3.527, 6.377, 14.766], [0.221, 5.227, 15.066], [5.443, 4.329, 14.99], [1.295, 7.829, 15.281], [6.277, 7.103, 15.045], [2.019, 10.494, 15.171], [7.39, 9.765, 15.067], [4.305, 9.041, 15.018], [3.143, 13.101, 15.278], [0.288, 12.568, 14.837], [5.374, 11.59, 15.128], [1.382, 15.217, 14.626], [6.266, 14.224, 14.921], [4.073, 3.343, 17.493], [1.164, 2.557, 17.287], [6.232, 1.584, 17.475], [5.036, 5.997, 17.413], [2.084, 5.237, 17.379], [7.109, 4.19, 17.429], [3.083, 7.872, 17.446], [-0.149, 6.83, 17.485], [3.979, 10.566, 17.454], [0.853, 9.501, 17.538], [5.994, 8.723, 17.446], [4.98, 13.223, 17.494], [1.769, 12.186, 17.524], [7.045, 11.444, 17.421], [2.757, 14.87, 17.498], [-0.1, 14.158, 17.231], [5.778, 3.193, 19.82], [2.747, 2.302, 19.82], [-0.284, 1.41, 19.82], [6.738, 5.867, 19.82], [3.707, 4.976, 19.82], [0.676, 4.084, 19.82], [4.666, 7.649, 19.82], [1.635, 6.758, 19.82], [5.626, 10.323, 19.82], [2.595, 9.432, 19.82], [-0.436, 8.541, 19.82], [6.586, 12.997, 19.82], [3.554, 12.106, 19.82], [0.523, 11.214, 19.82], [4.514, 14.78, 19.82], [1.483, 13.888, 19.82], [2.376, 3.787, 22.188], [7.479, 2.896, 22.188], [4.448, 2.005, 22.188], [3.336, 6.461, 22.188], [0.305, 5.57, 22.188], [5.408, 4.678, 22.188], [1.265, 8.244, 22.188], [6.368, 7.352, 22.188], [2.224, 10.917, 22.188], [7.327, 10.026, 22.188], [4.296, 9.135, 22.188], [3.184, 13.591, 22.188], [0.153, 12.7, 22.188], [5.256, 11.809, 22.188], [1.112, 15.374, 22.188], [6.215, 14.482, 22.188]]}, "work_of_adhesion_is_capped": "The calculated work to part is larger than the metal's own work of cohesion, so the work of adhesion is the latter. The work to part is the interface's, and a margin of under about 0.1 J/m² doesn't settle which would break first.", "run_times": ["search of a film's placings with PET-MAD (136 atoms): 89 s on 16 vCPUs (AMD EPYC).", "r²SCAN+rVV10 relaxation of a slab, 5 runs (64 to 136 atoms): 53 to 416 s each on 16 vCPUs (AMD EPYC)."]}